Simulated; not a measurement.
{"formula": "NaLa2RhO6", "space_group": "P2_1/c", "property": "band gap", "method": {"name": "HSE06, without phonons or spin–orbit coupling", "program": "dft", "known_error": "In our one test on a magnet of a 4d or 5d metal HSE06's gap was about 2 eV wider than the measured one, and in 44 magnetic insulators of 3d metals it missed by 0.7 eV on average."}, "notes": ["The least direct gap is taken within one spin.", "HSE06's band edges were sought on its k-mesh, at points where the ground state's bands lie at or near their edges, and where its own levels pointed to a narrower gap. So a place that symmetry doesn't fix is usually taken from those bands, and is only rough.", "Coordinates of k are in the reciprocal axes of the conventional cell.", "The remaining notes are on the crystal's structure and ground state.", "r²SCAN can choose the wrong magnetic order, or give one to a crystal that really has none."], "caution": "Some of these results are doubtful; see the notes after them.", "values": {"band_gap_eV": 1.29, "gap_type": "indirect", "valence_top_at": "near k = (0.36, 0, −0.15)", "conduction_bottom_at": "Γ", "least_direct_gap_eV": 1.4, "least_direct_gap_at": "Γ"}, "structure": {"cell": {"a": 5.572, "b": 5.905, "c": 9.698, "beta": 123.93}, "sites": [["Na", "2a", 0, 0, 0], ["La", "4e", 0.2302, 0.0666, 0.7447], ["Rh", "2d", 0.5, 0, 0.5], ["O", "4e", 0.1573, 0.1758, 0.4504], ["O", "4e", 0.2803, 0.7243, 0.445], ["O", "4e", 0.3661, 0.038, 0.2646]], "relaxed_in": "r²SCAN", "starting_structure": "a calculated one from the Alexandria database"}, "ground_state": {"method": "r²SCAN", "program": "dft", "energy_above_hull_meV_per_atom": 0, "band_gap_eV": 0.05, "magnetic_order": "ferromagnetic", "kind_of_order_is_decided_in_this_method": false}, "notes_on_the_results": {"notes": ["Both edges belong to the minority spin.", "HSE06 can hold up moments and open a false gap in a compound of a 4d or 5d metal that is really a metal, as many ruthenates and molybdates are.", "The remaining notes are on the crystal's structure and ground state.", "The magnetic order is undecided, since the lowest states are too close to rank with confidence.", "The gap depends on the order: in r²SCAN and on the same k-points, another state, with opposed spins and no net moment, has a gap of 0.31 eV.", "The ground state leaves out spin–orbit coupling, which is strong on Rh, and can change or remove the moments, and with them the order and any gap."]}, "run_times": {"this_property": ["HSE06 single point with band energies (20 atoms, 36 k-points, bands at 12 k-points, spin-polarised): 65 s on 16 vCPUs (AMD EPYC)."]}}